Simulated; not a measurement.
{"formula": "PtC10N2H10Cl4", "space_group": "C2/m", "property": "relaxed structure and formation energy", "method": {"name": "r²SCAN+rVV10", "program": "dft", "known_error": "On molecular and organic crystals with hydrogen in our tests, none with a Hubbard U, it put 14 formation energies 0.1 eV per atom below their measured enthalpies, and made volumes 5% too small, on average. Its competing phases and elements may have used any of our builds. Put on one zero, their energies agreed within 0.13 meV per atom in nine of ten, but about one magnetic run in fifty ended in another state."}, "notes": ["A learned potential took the relaxation's first steps, and DFT finished it. No distortion of lower symmetry was looked for, except any that an order of spins or orbitals brings, so the crystal may be unstable against one.", "The values with spin–orbit coupling rest on a further run, with no atom moved. All the others leave it out.", "The hull is built from a list of measured and predicted phases of these elements, in the same method. Most of those were relaxed by a learned potential and then loosely by DFT, which in a few left the potential's cell as it was.", "In our tests the cohesive energies of 22 transition metals missed by 0.4 eV per atom on average, and a compound carries its elements' errors in proportion.", "The formation energy leaves out zero-point energy, which matters with so much hydrogen, and in our tests those of compounds rich in N–H bonds lay 0.06 to 0.19 eV per atom below their measured enthalpies.", "The cohesive energy is relative to free atoms, and not to free molecules.", "An organic compound can lie far above the hull and still keep, since its bonds change only over high barriers.", "A label such as H1 counts that element's sites, in the structure's order.", "The formation energy is relative to N₂ molecules, H₂ molecules, fcc Pt, graphite and Cl₂ molecules.", "Our list of phases has no other structure of this formula, so none was compared.", "With spin–orbit coupling a gap in r²SCAN+rVV10 is usually too narrow, so it needn't be nearer the real one than the gap without."], "caution": "Some of these results are doubtful; see the notes after them.", "values": {"formation_energy_eV_per_atom": -0.23, "energy_above_hull_meV_per_atom": 188, "cohesive_energy_eV_per_atom": 4.73, "band_gap_eV": 1.0, "gap_is_direct": false, "least_direct_gap_eV": 1.01, "density_g_per_cm3": 2.69, "volume_Å3_per_atom": 11.33, "magnetic_order": "none", "formation_energy_with_spin_orbit_eV_per_atom": -0.228, "band_gap_with_spin_orbit_eV": 0.75, "least_direct_gap_with_spin_orbit_eV": 0.76, "dimensions_of_bonding": 0, "is_polar": false, "nearest_neighbours_Å": {"N–H": 1.03, "H–C": 1.08, "C–C": 1.38, "Pt–Cl": 2.31}, "neighbours": {"N": "1 H at 1.03 Å and 2 C at 1.34 Å (C–N–C 122°)", "H1": "1 N at 1.03 Å, facing 2 Cl at 2.39 Å (N–H···Cl 137°)", "H2 and H3": "1 C at 1.08 Å", "Pt": "4 Cl at 2.31 Å [PtCl₄ square]", "C1": "3 C (2 at 1.40 and 1 at 1.47 Å)", "C2": "1 H at 1.08 Å and 2 C at 1.38 and 1.40 Å (C–C–C 120°)", "C3": "1 H at 1.08 Å, 1 N at 1.34 Å and 1 C at 1.38 Å (N–C–C 120°)", "Cl": "1 Pt at 2.31 Å"}, "lowest_mixture_of_other_formulas": [{"formula": "C", "share_of_atoms": 0.352}, {"formula": "(NH4)2PtCl6", "space_group": "P2_1/c", "share_of_atoms": 0.315, "formation_energy_eV_per_atom": -0.754, "structure_is_by_analogy": true}, {"formula": "NH4Cl", "space_group": "P-43m", "share_of_atoms": 0.222, "formation_energy_eV_per_atom": -0.706, "structure_is_from": "the Materials Project"}, {"formula": "CH4", "space_group": "I-43m", "share_of_atoms": 0.093, "formation_energy_eV_per_atom": -0.258, "structure_is_from": "the Materials Project"}, {"formula": "Pt", "share_of_atoms": 0.018}], "energy_above_that_mixture_meV_per_atom": 188}, "measured": ["Measured at 173 K: a = 10.399 Å, b = 11.695 Å, c = 6.655 Å and β = 128.45° (Gillon et al., Journal of the Chemical Society, Dalton Transactions, 2000; COD 7009999). The relaxed volume is 3.5% smaller. In the measured cell, the relaxed fractional coordinates put every atom but H within 0.04 Å of its measured place, and every H within 0.16 Å. A measured place of H is often rough, above all where it was found with X-rays, which hardly see H and put it too near the atom that it is bonded to.", "Measured: volume 11.74 Å³/atom (173 K, diffraction)."], "structure": {"cell": {"a": 10.11, "b": 11.696, "c": 6.72, "beta": 129.63}, "sites": [["N", "4i", 0.2853, 0, 0.8401], ["H", "4i", 0.2193, 0, 0.6436], ["H", "8j", 0.0542, 0.315, 0.6833], ["H", "8j", 0.208, 0.3236, 0.1532], ["Pt", "2a", 0, 0, 0], ["C", "4i", 0.4557, 0, 0.3607], ["C", "8j", 0.0879, 0.3975, 0.7759], ["C", "8j", 0.1739, 0.3996, 0.0373], ["Cl", "8j", 0.1131, 0.1394, 0.3129]], "relaxed_in": "r²SCAN+rVV10", "before_relaxation": {"source": "a measured one from the Crystallography Open Database", "space_group": "C2/m", "cell": {"a": 10.399, "b": 11.695, "c": 6.655, "beta": 128.45}, "sites": [["N", "4i", 0.281, 0, 0.8381], ["H", "4i", 0.231, 0, 0.649], ["H", "8j", 0.0594, 0.3282, 0.6895], ["H", "8j", 0.2019, 0.3316, 0.1293], ["Pt", "2a", 0, 0, 0], ["C", "4i", 0.4542, 0, 0.3581], ["C", "8j", 0.089, 0.3993, 0.7771], ["C", "8j", 0.1745, 0.4013, 0.0376], ["Cl", "8j", 0.1105, 0.1391, 0.3114]]}}, "notes_on_the_results": {"notes": ["The strongest bonds, judged by their lengths, form separate C₁₀H₁₀N₂ and PtCl₄ groups, and the shortest contact between those is H–Cl at 2.39 Å. Between atoms other than H it is C–C at 3.22 Å.", "No moments survive from a start with parallel spins.", "Holding a net 2 μB per Pt in place of 0 costs 1.8 eV with no atom moved, so that wasn't relaxed.", "The band gap is indirect, from a point near k = (0.43, 0, 0.03) to a point near k = (0.33, 0.04, −0.49). The least direct gap lies at a point near k = (0.38, 0.02, −0.51). Here k is in the reciprocal axes of the conventional cell.", "In our tests on crystals of molecules, so narrow a gap in r²SCAN+rVV10 was typically 25 to 40% narrower than HSE06's."]}, "run_times": {"relaxation_and_ground_state": ["The learned potential PET-MAD, first guess at the structure, which DFT may not use (27 atoms): 18 s on 4 vCPUs (AMD EPYC).", "r²SCAN+rVV10 single point, 2 runs (27 atoms, spin-polarised): 6 s (36 k-points) and 17 s (144 k-points) on 16 vCPUs (AMD EPYC).", "r²SCAN+rVV10 single point (27 atoms, 3×3×3 k-mesh): 7 s on 4 vCPUs (AMD EPYC).", "r²SCAN+rVV10 relaxation, 2 runs (27 atoms): 10 s (144 k-points, 2 steps) and 24 s (75 k-points, 11 steps) on 16 vCPUs (AMD EPYC).", "r²SCAN+rVV10 single point with band energies, 3 runs (27 atoms, 36 k-points): from 7 s (bands at 29 k-points) to 11 s (bands at 88 k-points) on 16 vCPUs (AMD EPYC), summing to 25 s.", "r²SCAN+rVV10+SOC single point with band energies, 2 runs (27 atoms, 3×3×3 k-mesh): 10 s (with a search for the band edges over many further k-points) and 11 s (bands at 13 k-points) on 16 vCPUs (AMD EPYC).", "Together these used 29 vCPU-minutes."]}}